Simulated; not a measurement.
{"formula": "Ca2In7Sn2", "space_group": "C2/m", "property": "optical response and colour of a metal", "method": {"name": "r²SCAN", "program": "dft", "known_error": "In our tests on 21 metals, its reflectance near 633 nm missed the measured one by 4 percentage points in the median, but by 19 to 28 in copper, TiN and AuAl₂, and in an earlier test by 38 in VN."}, "notes": ["The spectrum is that of independent particles, without local fields or spin–orbit coupling. The free electrons' damping isn't calculated, but taken as 0.1 eV. The transitions between bands are smeared by 0.1 eV, and their lifetimes, which would smooth peaks and dips, are left out.", "A reflectance is a flat surface's at normal incidence, and the colour is that of its mirror reflection in daylight. They and ε are means over polarisations. The film is free-standing and has that mean ε, and the sunlight is AM1.5G. The sphere is far smaller than the wavelength, and a value for a range is a mean over photon energy.", "The lowest plasmon is taken as the first energy at which ε₁ rises through zero with an ε₂ under 2, or under 5 if that zero is sharp. The strongest peak of energy loss can lie far higher. Over 8 eV ε₁ often grazes zero, so the plasmon can be many eV wide, and another zero could have counted. Its energy hasn't been tested against measurement.", "The remaining notes are on the crystal's structure and ground state.", "r²SCAN puts grey tin, the reference for Sn, about 0.1 eV per atom too far below white tin, the metal (against the real difference in Mehl et al., arXiv:2010.07168). So a metal's formation energy can be about 0.1 eV too high for each Sn atom, as our fit to measured intermetallics also finds, with a wide scatter. That changes its energy above the hull only where elemental Sn is a competing phase."], "values": {"unscreened_plasma_energy_of_free_electrons_eV": 4.91, "least_unscreened_plasma_energy_over_polarisations_eV": 4.61, "polarisation_of_plasmon_and_onset": "in the direction in which the crystal conducts best", "lowest_plasmon_eV": 11.52, "interband_onset_eV": null, "reflectance_percent": {"450 nm": 76, "550 nm": 78, "633 nm": 78, "650 nm": 79}, "permittivity_at_633_nm": {"ε1": -24, "ε2": 21}, "interband_ε2": {"0.5 eV": 166, "0.75 eV": 105, "1 eV": 70, "1.25 eV": 48, "1.5 eV": 34, "2 eV": 20, "3 eV": 8.5, "5 eV": 3.2}, "plasmonic_quality_−ε1/ε2_at_633_nm": 1.1, "colour_CIELAB": {"L*": 91, "a*": 0, "b*": 1, "C*": 1}, "sunlight_absorbed_by_an_opaque_piece_percent": 21, "daylight_through_a_10_nm_film_percent": 18, "width_of_hyperbolic_range_eV": 0.0, "absorption_of_a_small_sphere_in_water_um2_per_um3": {"400 to 700 nm": 10, "700 to 1350 nm": 2.2}, "mean_interband_ε2_from_800_to_2500_nm": 77}, "structure": {"cell": {"a": 8.927, "b": 9.975, "c": 7.127, "beta": 108.09}, "sites": [["Ca", "4i", 0.2358, 0, 0.5013], ["In", "2a", 0, 0, 0], ["In", "4i", 0.3973, 0, 0.1374], ["In", "8j", 0.1719, 0.2564, 0.1672], ["Sn", "4h", 0, 0.2582, 0.5]], "relaxed_in": "r²SCAN", "starting_structure": "a calculated one from the Alexandria database"}, "ground_state": {"method": "r²SCAN", "program": "dft", "energy_above_hull_meV_per_atom": 86, "magnetic_order": "none"}, "notes_on_the_results": {"notes": ["The free electrons' plasma energy is 4.91 eV (5.3 at 7° from c, 4.8 nearly perpendicular to the bc plane and 4.6 along b). The plasmon is given for light polarised in the direction in which the crystal conducts best. With the transitions between bands, the lowest plasmon lies at 11.52 eV, where that polarisation's ε₁ rises through zero and ε₂, with the free electrons' part, is 0.24.", "For light polarised in the direction in which the crystal conducts best, the ε₂ of the transitions between bands is already over 1 at 0.3 eV, the lowest energy that is looked at, so no onset is given. A clear window, in which it stays under 1 just above the plasmon, is looked for only where the plasmon lies under 5 eV.", "At 633 nm, depending on the polarisation, the reflectance runs from 74 to 81%, a contrast of 7 points.", "The absorption of a small sphere of it in water has no strong, clear peak between 0.5 and 5 eV, but rises to 131 μm² per μm³ by 5 eV. The sphere's plasmon needs ε₁ near −3.5 and a small ε₂."]}, "run_times": {"this_property": ["r²SCAN single point with independent-particle optics (11 atoms, 200 k-points, 100-point k-mesh for the optics, 164 bands, k·p interpolation between the k-points): 57 s on 16 vCPUs (AMD EPYC)."]}}